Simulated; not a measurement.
{"fragment": "SiHCl2", "formula": "SiHCl2", "covered_by": "PF3*, 5 in the cell, or 4.0 a nm²", "face": "tetragonal MoSi₂(112)", "about": "Part of a network of reactions for the thermal atomic layer deposition of MoSi2 on itself. The slab was cut from the crystal at rev-vdW-DF2's lattice (a = 3.215, c = 7.867 Å), and is 8.3 Å thick, with its lowest 57% of atoms held and Si outermost. In rev-vdW-DF2 it had the lowest surface energy of 19 endings of 9 low-index faces that aren't polar, each in its smallest cell, at chemical potentials midway between those of the film's equilibria with its two neighbouring solids. In rev-vdW-DF2's tests of this slab with Cl, CO and an adatom, a finer k-mesh than the energies' moved an energy of adsorption by up to 0.02 eV (1.8%), a wider cell (where the site was the same) by 0.03 eV (2.3%), and more held layers by 0.09 eV (7.4%), where the percentages are of those energies' mean size. Its outer atoms shift off their symmetric places, in patterns that lie within 0.02 eV a cell of one another. The film is taken to be this form of the crystal, though it may grow in another, or be amorphous.", "method": "Plane-wave PAW DFT in our DFT code. rev-vdW-DF2 made the structures and vibrations, from starts that learned potentials proposed, and r²SCAN+rVV10, optB88-vdW and RPBE are single points on those structures. optB88-vdW is close kin to rev-vdW-DF2, so their agreement shows little. RPBE has no dispersion, so it binds large fragments too weakly, to the slab and to each other. A star marks what is adsorbed. Energies are electronic, with no zero-point energy unless they say so. PET-MAD ran with D3 dispersion. The slab is Mo24Si60, with its lowest 48 atoms held, in a cell of 1.24 nm² by 25 Å, with a dipole correction. Its k-mesh is 2×2 shifted for structures and 3×3 for energies, which are extrapolated from a Gaussian smearing of 0.2 eV. Each energy had a search for lower electronic states. rev-vdW-DF2's also tested for a magnet, and the other methods have spin only where it found one. In a bond or a structure the slab's atoms are marked (s) and the layer's (l), and z is from the slab's highest atom under the layer alone. Atoms count as bonded within 1.22 times the sum of their covalent radii plus 0.1 Å, and hollows of different stacking aren't told apart. Wavenumbers are with the slab held still, so by the reduced mass the stretch of a bond to one of its atoms is too low, by up to about half where that atom is much the lighter. The layer is held still too, so the stretch of a heavy atom's bond to one of its light atoms can be several times too low. The layer's copies are spectators, and whatever the equation names is added to them. Every structure has that same count, which stay whole on the slab but are arranged anew, and its energy is taken against the layer alone, as its own search arranged it, which needn't be the lowest way. What is added can squeeze the spectators into the rest of a small cell, which can cost more than on a wide face at this coverage. Only a metal atom that is added, bare or in a complex, may bond to spectators, and not if one of its ligands is their like. Any other bond to one counts as another species, and so as another step. Whether such a layer would form, or last at a process's temperature, isn't tested here.", "the_layer_alone_in_rev-vdW-DF2": {"copies_by_their_bonds": {"P to 1 Si": 3, "P to 1 Mo and 1 Si": 2}}, "known_errors": ["Against 9 binding energies of H, O and small molecules on Ru, Rh and Ir, derived from measurements, the mean absolute error was 0.33 eV (29% of the mean size) in rev-vdW-DF2, 0.49 (43%) in r²SCAN+rVV10, 0.33 (29%) in optB88-vdW and 0.29 (25%) in RPBE. In rev-vdW-DF2, all of them were too strong. RPBE's error is mostly that of NH₃ and two alkanes, which it binds too weakly or not at all. In rev-vdW-DF2, 7 differences between them of over 0.2 eV (0.61 on average) were 25% off, and 100% had the right sign. So rev-vdW-DF2 missed our pass mark (0.2 eV and 25%, with differences under 50% off and 85% right in sign). Trends between faces are barely tested. No measured case had a halogen, a precursor or a large ligand, or was on Mo or a compound.", "That check is of clean faces. Among spectators only two values were checked, water's binding among O on Ru and CO's barrier to burning among O on Rh (with 0.44 of a layer, against the measured 0.5), and the mean absolute error was 0.18 eV (20% of the mean size) in rev-vdW-DF2, 0.33 (37%) in r²SCAN+rVV10, 0.18 (21%) in optB88-vdW and 0.27 (30%) in RPBE. These are too few for a pass.", "A lower arrangement may exist. A fragment that is no step's reactant has seldom had such a start.", "Of 161 random states and tops on covered faces, a search twice as long from another seed found one lower by over 0.1 eV for 29 (18%), by 1.12 eV at most, and only a higher one for 25. It found one for 1 of the 2 that had none.", "In 14 random cases with no spin in the narrower cells, VASP's r²SCAN+rVV10 gave the saddles' heights over their two ends within 0.008 eV of this program's on average (1.0% of their mean size), and 0.04 eV at worst."], "search": "The learned potential PET-MAD relaxed 68 starts, and then 32 changes to the lowest. Some were set aside, as a spectator rose out of contact with the slab (18 starts); a spectator broke up (10 starts); it broke up (3 starts). Another learned potential relaxed the lowest again. DFT relaxed 4 of the proposed structures.", "reaction": "2 HCl(g) + SiH4(g) → SiHCl2* + 2.5 H2(g)", "its_energy_eV": {"covered": {"rev-vdW-DF2": -2.4, "r²SCAN+rVV10": -2.48, "optB88-vdW": -2.61, "RPBE": -1.16, "range": "1.45 eV, 67% of their mean size (0.21 eV without RPBE)", "signs": "agree"}, "clean": {"rev-vdW-DF2": -2.61, "r²SCAN+rVV10": -2.74, "optB88-vdW": -2.72, "RPBE": -1.91}}, "rise_from_the_clean_face_eV": {"rev-vdW-DF2": 0.21, "r²SCAN+rVV10": 0.26, "optB88-vdW": 0.11, "RPBE": 0.75, "range": "0.64 eV, 192% of their mean size (0.15 eV without RPBE)", "signs": "agree"}, "in_rev-vdW-DF2": {"bonded": "Si to 1 Si", "bonded_on_the_clean_face": "Si to 1 Si", "bonds_to_the_slab_Å": {"Si2–Si(s)": [2.4]}, "own_bonds_Å": {"Cl1–Si2": 2.11, "Si2–H3": 1.5, "Si2–Cl4": 2.07}, "bader_charge_e": -0.16, "bader_charges_e": {"Cl1": -0.73, "Si2": 1.91, "H3": -0.62, "Cl4": -0.72}, "work_function_eV": {"the_layer_alone": 4.44, "with_it": 4.61}, "wavenumbers_cm-1": "54 64 71 123 123 199 273 457 514 691 735 2117", "to_the_nearest_spectators_Å": ["Cl1–F(l) 3.09", "Cl4–F(l) 3.26", "Cl1–P(l) 3.41"], "structure_Å": "Cl1 0.00 0.00 2.39; Si2 2.00 -0.64 2.16; H3 1.93 -2.14 2.09; Cl4 2.85 -0.19 3.99; Si(s) 2.80 0.04 0.00; F(l) -2.96 -0.26 3.25; F(l) 5.09 -2.27 2.86; P(l) -0.88 3.29 2.55"}, "doubts": ["Some of these results are doubtful; see the notes after them."], "notes_on_the_results": {"doubts": ["In rev-vdW-DF2 3 of 4 starts of SiHCl2* didn't stay as they were. The lowest of those moved an atom of the surface by 2.4 Å, 0.88 eV below the given state, which may be short-lived.", "In rev-vdW-DF2 1 of 5 starts of SiHCl2* on the clean face didn't stay as they were. The lowest of those became SiHCl* + Cl*, 0.03 eV below the given state, which may be short-lived."]}, "run_times": ["a search for a fragment's layers with the learned potential PET-MAD (112 atoms): 2,084 s on 16 vCPUs (AMD EPYC).", "anneals by molecular dynamics, and relaxations with a learned potential, and not DFT (104 atoms): 115 s on one shared H100.", "relaxations with a learned potential, and not DFT, 2 runs (104 to 108 atoms): 2 s each on one shared H100.", "rev-vdW-DF2 relaxation of a slab in our DFT code, 9 runs (104 to 108 atoms): 176 to 1,101 s each on 16 vCPUs (AMD EPYC, Intel Xeon).", "rev-vdW-DF2 single point on a slab in our DFT code, with a search for lower electronic states, 3 runs (104 to 108 atoms): 20 to 245 s each on 16 vCPUs (AMD EPYC).", "a search for a fragment's poses with the learned potential PET-MAD (88 atoms): 485 s on 16 vCPUs (AMD EPYC).", "a search for a fragment's poses among spectators with the learned potential PET-MAD (108 atoms): 560 s on 16 vCPUs (AMD EPYC).", "r²SCAN+rVV10 single point on a slab in our DFT code, with a search for lower electronic states, 2 runs (104 to 108 atoms): 154 to 284 s each on 16 vCPUs (AMD EPYC, Intel Xeon).", "optB88-vdW single point on a slab in our DFT code, with a search for lower electronic states, 2 runs (104 to 108 atoms): 45 to 57 s each on 16 vCPUs (AMD EPYC).", "RPBE single point on a slab in our DFT code, with a search for lower electronic states, 2 runs (104 to 108 atoms): 51 to 56 s each on 16 vCPUs (AMD EPYC).", "rev-vdW-DF2 force constants of an adsorbate by finite differences in our DFT code (108 atoms): 477 s on 16 vCPUs (Intel Xeon)."]}